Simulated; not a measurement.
{"material": "amorphous SiO₂/largely crystalline HfO₂ with an oxide layer of Bi", "family": "dipole layers between amorphous silica and largely crystalline hafnia", "design": {"dopant": "Bi", "codopant": null, "share": 50}, "added_cations_1e14_per_cm2": {"Bi": 7.26}, "method": "Learned potentials made this structure. NEP89 quenched the two films, and PET-MAD relaxed them, and then, with every mass set to 25 u, melted the middle of the stack at 5000 K, held it at 3200 K for 4.5 ps, cooled it to 1400 K in 9 ps and then to 100 K, and relaxed it. r²SCAN at 500 eV (PAW, Γ point, dipole correction) then relaxed it for up to 12 steps, towards 0.12 eV/Å. Atoms tagged 0 stayed where the potentials put them, and those tagged 2 moved as one body. The undoped stacks' and crystalline oxides' values were calculated beforehand in the DFT code, with the same PAW files. A threshold shift is the vacuum step of a blank, which is the same stack with a layer of HfO₂, less this stack's.", "check_against_measurements": "This method missed its check: for six elements, differences between mean shifts were 0.32 V off, where 0.25 was allowed and predicting no change gives 0.44. That supports a large change's direction, and not its size. The other quantities are unchecked. No measured shift was compared for Bi.", "limits": "There is no silicon channel, gate metal or fixed charge, and the layer was put at the interface by hand. The potentials have no explicit long-range electrostatics. PET-MAD's energies favour large dipoles more than r²SCAN's do, so it probably exaggerates differences between layers. The slab's free faces can set its gap. The melt's height is fixed by an assumed volume for each oxide, which the added thickness mostly repeats.", "note": "This is one small glass. Its step scatters from glass to glass by 0.6 to 1.2 V, depending on the layer, so only the mean of many is a prediction. A state's shares are as the DFT code divides it among the atoms, and another division would give other shares.", "zero_of_the_shifts": "The blank only adds HfO₂ to HfO₂, which should shift nothing, yet its vacuum step lies 0.26 ± 0.05 V from that of the stack with no layer, for an unknown cause. So the zero of these shifts is unsure by about that much, and those from the blank were mostly more negative than the measured ones.", "threshold_shift_of_all_cells_V": {"mean": -0.673, "standard_error": 0.064, "cells": 128, "mean_from_the_stack_with_no_layer": -0.408}, "r2SCAN": {"vacuum_step_hafnia_less_silica_eV": 0.468, "slab_gap_eV": 2.865, "highest_filled_state_shares": {"O": 0.95, "Si": 0.0, "Hf": 0.05, "Bi": 0.0}, "lowest_empty_state_shares": {"O": 0.43, "Si": 0.02, "Hf": 0.01, "Bi": 0.54}, "threshold_shift_V": -2.17, "largest_force_left_eV_per_angstrom": 0.073, "dopants": {"Bi": {"effective_coordination_number": 3.12, "oxygen_bond_angstrom": 2.117, "share_of_its_oxygens_on_Si": 0.25, "share_of_its_oxygens_on_Hf": 0.6}}, "Si_O_Si_bridges": 45, "oxygens_on_one_Si": 6, "O_O_bonds": 0}, "structure_from_the_learned_potentials": {"cell_angstrom": [10.5, 10.5, 30.0], "elements": "O O O O O Si Si Si Si O Si Si O O O O O O O O Si Si O O Si Si O O O O Si O O Si Si O O Si O O Si Si Si Si O Si O O O O O O Si Si O O O Si O O O O O Si O O O O O Si O O Hf O Hf Hf Hf Hf O O O O O O O O O O O Hf O O O O O O O O O O O O O O Hf Hf Hf O O O O O Hf Hf Hf O O O O O Hf Hf Hf Hf Hf Hf O Hf O Hf Hf O O O O O Hf Hf O O Hf O O O Bi O Bi O O O Bi Bi O O Bi Bi Bi O O O Bi O O O", "tags": "01101001111001001110010101100011110000111111101110000111000000000011100122111121112121122122212112121221121221212121121212212222112211112122211211111111111111111111", "positions_angstrom": [[1.5, 6.109, 8.767], [9.953, 1.746, 12.109], [9.939, 9.586, 12.034], [9.453, 1.032, 5.44], [9.534, 6.951, 12.25], [4.208, 8.184, 6.446], [9.647, 2.476, 6.235], [8.383, 5.791, 12.192], [10.475, 8.106, 11.603], [3.41, 9.269, 10.487], [8.302, 4.602, 9.553], [3.072, 6.487, 8.634], [7.533, 4.379, 8.137], [9.22, 4.386, 12.538], [8.498, 3.562, 5.822], [2.8, 2.696, 7.76], [2.15, 1.588, 10.021], [0.901, 3.632, 11.202], [5.242, 0.138, 11.421], [9.347, 2.106, 7.798], [7.524, 4.675, 6.55], [9.839, 3.262, 11.52], [7.769, 8.031, 7.879], [3.591, 3.83, 10.525], [6.704, 9.218, 7.909], [0.048, 6.662, 9.017], [7.269, 6.194, 13.263], [3.265, 4.152, 5.675], [8.193, 6.123, 6.166], [9.105, 8.671, 5.639], [2.318, 2.877, 10.983], [5.25, 6.555, 15.044], [9.258, 0.451, 9.916], [6.183, 1.138, 12.237], [9.963, 10.041, 5.952], [0.976, 9.902, 5.432], [5.645, 8.907, 6.724], [2.952, 1.328, 8.624], [5.883, 1.121, 13.817], [3.118, 2.504, 12.398], [6.869, 6.722, 14.764], [3.112, 7.884, 11.301], [9.192, 0.423, 11.508], [4.432, 3.453, 11.912], [9.699, 5.357, 9.348], [2.338, 2.895, 6.203], [7.686, 0.607, 12.01], [3.448, 6.73, 10.205], [4.752, 4.656, 12.899], [3.351, 7.867, 7.799], [0.69, 3.065, 6.071], [9.98, 10.101, 7.574], [4.397, 5.188, 6.314], [4.746, 10.067, 10.0], [5.874, 9.136, 9.321], [3.996, 7.599, 12.624], [5.934, 4.643, 6.11], [2.359, 10.478, 6.048], [3.961, 5.355, 7.882], [3.424, 9.337, 5.626], [2.252, 0.192, 7.68], [2.692, 1.472, 5.453], [4.458, 0.77, 8.888], [8.807, 7.499, 6.772], [10.143, 7.243, 7.636], [4.354, 6.725, 5.699], [7.621, 5.499, 10.759], [8.788, 3.214, 10.275], [5.825, 2.641, 11.69], [9.003, 0.622, 8.356], [7.481, 0.161, 7.926], [10.349, 7.904, 10.018], [3.962, 5.022, 24.139], [5.112, 3.271, 24.564], [7.648, 8.503, 20.224], [5.337, 3.266, 19.217], [0.497, 7.234, 19.215], [8.001, 1.615, 20.382], [10.362, 3.28, 24.568], [1.756, 10.271, 20.908], [4.056, 6.544, 20.223], [1.39, 3.273, 20.908], [2.67, 3.278, 24.514], [9.614, 4.015, 17.369], [5.432, 5.022, 22.75], [9.415, 5.588, 19.49], [6.984, 10.368, 20.934], [5.431, 8.524, 22.747], [10.358, 10.279, 24.562], [5.591, 10.456, 18.602], [7.916, 10.278, 24.513], [7.958, 8.527, 22.556], [5.433, 1.525, 22.745], [4.654, 3.024, 15.872], [2.667, 10.275, 24.51], [1.913, 3.858, 15.787], [9.528, 1.517, 19.037], [2.711, 1.53, 22.555], [1.341, 5.157, 18.958], [2.709, 8.529, 22.55], [9.144, 3.334, 20.641], [5.109, 10.274, 24.56], [5.107, 6.772, 24.562], [7.689, 5.774, 15.774], [3.031, 2.805, 17.082], [1.297, 10.28, 23.037], [2.683, 1.509, 20.327], [7.96, 5.026, 22.558], [10.358, 6.776, 24.564], [2.308, 8.22, 18.847], [7.915, 6.78, 24.513], [6.7, 1.774, 18.844], [6.551, 3.274, 23.038], [0.093, 3.509, 19.222], [1.3, 3.28, 23.039], [1.548, 6.762, 20.955], [9.56, 8.254, 20.082], [7.962, 1.53, 22.557], [4.136, 0.03, 20.183], [7.919, 3.278, 24.514], [2.774, 4.998, 20.356], [3.96, 8.523, 24.136], [9.21, 8.527, 24.141], [7.832, 4.963, 20.504], [6.546, 6.774, 23.038], [9.213, 5.026, 24.142], [2.666, 6.779, 24.506], [3.965, 1.524, 24.138], [5.386, 8.598, 19.637], [8.582, 5.936, 17.581], [6.548, 10.275, 23.038], [0.181, 8.529, 22.751], [7.374, 7.288, 18.414], [6.652, 3.244, 20.92], [0.294, 9.624, 17.993], [3.949, 3.212, 20.658], [9.214, 1.529, 24.142], [3.292, 8.664, 20.506], [0.183, 1.533, 22.751], [2.711, 5.024, 22.553], [1.296, 6.778, 23.034], [6.923, 6.716, 20.968], [10.127, 2.161, 15.161], [0.181, 5.028, 22.749], [1.819, 9.287, 16.667], [7.643, 9.874, 18.585], [10.42, 4.207, 15.425], [3.848, 4.334, 18.318], [4.818, 9.079, 17.208], [6.76, 4.729, 18.742], [9.159, 0.25, 17.373], [1.23, 1.063, 14.361], [1.672, 2.271, 18.607], [6.245, 0.537, 16.431], [5.205, 6.906, 18.338], [6.501, 2.387, 15.468], [5.365, 9.516, 15.215], [7.11, 8.316, 15.008], [0.453, 9.802, 15.077], [2.437, 0.916, 16.166], [3.614, 5.998, 13.958], [1.563, 7.913, 11.901], [10.225, 6.929, 17.314], [4.244, 1.661, 18.376]]}, "structure_after_r2SCAN": {"cell_angstrom": [10.5, 10.5, 30.0], "elements": "O O O O O Si Si Si Si O Si Si O O O O O O O O Si Si O O Si Si O O O O Si O O Si Si O O Si O O Si Si Si Si O Si O O O O O O Si Si O O O Si O O O O O Si O O O O O Si O O Hf O Hf Hf Hf Hf O O O O O O O O O O O Hf O O O O O O O O O O O O O O Hf Hf Hf O O O O O Hf Hf Hf O O O O O Hf Hf Hf Hf Hf Hf O Hf O Hf Hf O O O O O Hf Hf O O Hf O O O Bi O Bi O O O Bi Bi O O Bi Bi Bi O O O Bi O O O", "tags": "01101001111001001110010101100011110000111111101110000111000000000011100122111121112121122122212112121221121221212121121212212222112211112122211211111111111111111111", "positions_angstrom": [[1.5, 6.109, 8.767], [10.086, 1.713, 12.049], [9.952, 9.55, 12.025], [9.453, 1.032, 5.44], [9.613, 6.895, 12.282], [4.208, 8.184, 6.446], [9.647, 2.476, 6.235], [8.473, 5.726, 12.237], [10.502, 8.073, 11.615], [3.451, 9.278, 10.515], [8.328, 4.577, 9.56], [3.072, 6.487, 8.634], [7.533, 4.379, 8.137], [9.307, 4.32, 12.541], [8.498, 3.562, 5.822], [2.8, 2.696, 7.76], [2.165, 1.585, 10.022], [0.962, 3.661, 11.15], [5.33, 0.15, 11.403], [9.347, 2.106, 7.798], [7.524, 4.675, 6.55], [9.919, 3.231, 11.492], [7.769, 8.031, 7.879], [3.656, 3.804, 10.453], [6.704, 9.218, 7.909], [0.042, 6.645, 9.014], [7.398, 6.082, 13.354], [3.265, 4.152, 5.675], [8.193, 6.123, 6.166], [9.105, 8.671, 5.639], [2.375, 2.891, 10.962], [5.386, 6.503, 15.066], [9.261, 0.424, 9.909], [6.245, 1.163, 12.24], [9.963, 10.041, 5.952], [0.976, 9.902, 5.432], [5.645, 8.907, 6.724], [2.952, 1.328, 8.624], [5.931, 1.15, 13.811], [3.177, 2.553, 12.376], [7.028, 6.603, 14.869], [3.149, 7.882, 11.312], [9.252, 0.414, 11.509], [4.499, 3.472, 11.856], [9.716, 5.313, 9.272], [2.338, 2.895, 6.203], [7.763, 0.656, 12.036], [3.468, 6.738, 10.194], [4.822, 4.708, 12.796], [3.351, 7.867, 7.799], [0.69, 3.065, 6.071], [9.98, 10.101, 7.574], [4.397, 5.188, 6.314], [4.774, 10.079, 10.013], [5.878, 9.13, 9.313], [4.03, 7.592, 12.632], [5.934, 4.643, 6.11], [2.359, 10.478, 6.048], [3.961, 5.355, 7.882], [3.424, 9.337, 5.626], [2.252, 0.192, 7.68], [2.692, 1.472, 5.453], [4.458, 0.77, 8.888], [8.807, 7.499, 6.772], [10.143, 7.243, 7.636], [4.354, 6.725, 5.699], [7.702, 5.474, 10.792], [8.844, 3.19, 10.261], [5.883, 2.647, 11.641], [9.003, 0.622, 8.356], [7.481, 0.161, 7.926], [10.316, 7.857, 10.032], [4.203, 4.862, 24.26], [5.353, 3.111, 24.685], [7.872, 8.326, 20.33], [5.585, 3.086, 19.334], [0.718, 7.046, 19.293], [8.246, 1.462, 20.541], [10.603, 3.121, 24.689], [1.978, 10.104, 21.018], [4.305, 6.366, 20.319], [1.614, 3.117, 21.022], [2.911, 3.119, 24.635], [9.786, 3.789, 17.465], [5.674, 4.863, 22.871], [9.634, 5.39, 19.571], [7.233, 10.199, 21.022], [5.672, 8.364, 22.868], [10.6, 10.12, 24.684], [5.814, 10.31, 18.711], [8.158, 10.118, 24.634], [8.2, 8.368, 22.677], [5.674, 1.366, 22.866], [4.843, 2.925, 15.936], [2.908, 10.116, 24.631], [2.091, 3.672, 15.904], [9.773, 1.301, 19.203], [2.952, 1.371, 22.676], [1.563, 4.979, 19.076], [2.95, 8.37, 22.672], [9.379, 3.182, 20.763], [5.35, 10.115, 24.681], [5.348, 6.613, 24.683], [7.792, 5.611, 15.881], [3.257, 2.667, 17.213], [1.538, 10.121, 23.158], [2.89, 1.34, 20.479], [8.201, 4.867, 22.679], [10.599, 6.617, 24.685], [2.537, 8.06, 18.924], [8.156, 6.621, 24.634], [6.958, 1.591, 18.983], [6.792, 3.115, 23.159], [0.315, 3.337, 19.35], [1.542, 3.121, 23.16], [1.8, 6.632, 21.04], [9.773, 8.039, 20.174], [8.203, 1.37, 22.678], [4.345, -0.111, 20.254], [8.16, 3.118, 24.636], [3.005, 4.827, 20.475], [4.201, 8.364, 24.257], [9.451, 8.368, 24.262], [8.06, 4.805, 20.63], [6.788, 6.615, 23.16], [9.454, 4.867, 24.263], [2.907, 6.62, 24.627], [4.206, 1.364, 24.26], [5.591, 8.437, 19.725], [8.769, 5.732, 17.678], [6.789, 10.116, 23.159], [0.422, 8.37, 22.872], [7.59, 7.089, 18.53], [6.888, 3.089, 21.036], [0.469, 9.364, 18.034], [4.184, 3.036, 20.763], [9.455, 1.37, 24.263], [3.497, 8.497, 20.608], [0.424, 1.374, 22.872], [2.952, 4.865, 22.674], [1.537, 6.619, 23.156], [7.152, 6.554, 21.08], [10.322, 1.972, 15.192], [0.422, 4.869, 22.87], [2.033, 9.101, 16.741], [7.836, 9.647, 18.629], [10.606, 4.002, 15.535], [4.077, 4.168, 18.444], [5.031, 9.0, 17.277], [6.979, 4.563, 18.853], [9.356, 0.089, 17.502], [1.483, 0.916, 14.46], [1.92, 2.108, 18.735], [6.57, 0.441, 16.427], [5.419, 6.724, 18.451], [6.683, 2.314, 15.474], [5.595, 9.419, 15.313], [7.32, 8.179, 15.122], [0.724, 9.628, 15.1], [2.626, 0.754, 16.286], [3.736, 5.982, 13.984], [1.594, 7.906, 11.87], [10.43, 6.686, 17.392], [4.536, 1.518, 18.395]]}, "run_times": ["melt and quench of 2 cells with the learned potential PET-MAD, 64 runs (164 atoms): 2,056 to 6,137 s each on 4 vCPUs (AMD EPYC, Intel Xeon).", "r²SCAN relaxation, 128 runs (164 atoms): 102 to 1,683 s each on 16 vCPUs (AMD EPYC, Intel Xeon).", "HSE06 single point, 4 runs (164 atoms): 392 to 1,036 s each on 16 vCPUs (AMD EPYC, Intel Xeon)."]}